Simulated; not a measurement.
{"formula": "Sn4SbAs2", "space_group": "I-42m", "property": "relaxed structure and formation energy", "method": {"name": "r²SCAN+rVV10", "program": "dft"}, "notes": ["A learned potential took the relaxation's first steps, and DFT finished it. No distortion of lower symmetry was looked for, except any that an order of spins or orbitals brings, so the crystal may be unstable against one.", "The values with spin–orbit coupling rest on a further run, with no atom moved. All the others leave it out.", "The hull is built from a list of measured and predicted phases of these elements, in the same method. Most of those were relaxed by a learned potential and then loosely by DFT, which in a few left the potential's cell as it was.", "The states at the Fermi level are averaged over about 0.1 eV.", "Our list of phases has no other structure of this formula, so none was compared."], "values": {"formation_energy_eV_per_atom": 0.002, "energy_above_hull_meV_per_atom": 65, "cohesive_energy_eV_per_atom": 3.25, "band_gap_eV": 0.0, "states_at_fermi_level_per_eV_per_atom": 0.33, "unenhanced_sommerfeld_coefficient_mJ_per_K2_per_mol_of_atoms": 0.77, "density_g_per_cm3": 5.95, "volume_Å3_per_atom": 29.75, "magnetic_order": "none", "formation_energy_with_spin_orbit_eV_per_atom": 0.004, "band_gap_with_spin_orbit_eV": 0.0, "states_at_fermi_level_with_spin_orbit_per_eV_per_atom": 0.32, "dimensions_of_bonding": 3, "is_polar": false, "nearest_neighbours_Å": {"Sn–As": 2.7, "Sn–Sb": 2.93}, "neighbours": {"Sn": "2 As at 2.70 Å, 1 Sb at 2.93 Å and 1 Sn at 3.09 Å", "Sb": "4 Sn at 2.93 Å [tetrahedron, angles 103 to 123°]", "As": "4 Sn at 2.70 Å [AsSn₄ tetrahedron, angles 104 to 113°]"}, "lowest_mixture_of_other_formulas": [{"formula": "Sn4As3", "space_group": "R-3m", "share_of_atoms": 0.667, "formation_energy_eV_per_atom": -0.087, "structure_is_from": "the Materials Project"}, {"formula": "SnSb", "space_group": "C2/m", "share_of_atoms": 0.286, "formation_energy_eV_per_atom": -0.014, "structure_is_by_analogy": true}, {"formula": "Sn", "share_of_atoms": 0.048}], "energy_above_that_mixture_meV_per_atom": 65}, "structure": {"cell": {"a": 5.83, "c": 12.251}, "sites": [["Sn", "8i", 0.1876, 0.1876, 0.3866], ["Sb", "2a", 0, 0, 0], ["As", "4d", 0, 0.5, 0.25]], "relaxed_in": "r²SCAN+rVV10", "before_relaxation": {"source": "a calculated one from the Alexandria database", "space_group": "I-42m", "cell": {"a": 5.902, "c": 12.57}, "sites": [["Sn", "8i", 0.1886, 0.1886, 0.3855], ["Sb", "2a", 0, 0, 0], ["As", "4d", 0, 0.5, 0.25]]}}, "notes_on_the_results": {"notes": ["The formation energy is relative to grey Sn, rhombohedral Sb and grey As.", "No lower state came from starting with parallel or opposed spins."], "on_the_method": {"known_error": "On compounds with a large volume per atom in our tests, it missed measured formation enthalpies by 0.06 eV per atom and volumes by 1.7% on average. Its competing phases and elements may have used any of our builds. Put on one zero, their energies agreed within 0.13 meV per atom in nine of ten, but about one magnetic run in fifty ended in another state."}}, "run_times": {"relaxation_and_ground_state": ["The learned potential PET-MAD, first guess at the structure, which DFT may not use (7 atoms): 11 s on 4 vCPUs (AMD EPYC).", "r²SCAN+rVV10 single point, 7 runs: from 12 s (7 atoms, 147 k-points, light settings) to 31 s (14 atoms, 72 k-points, spin-polarised, light settings) on 4 vCPUs (Intel Xeon), summing to 2.4 min.", "r²SCAN+rVV10 single point (14 atoms, 72 k-points, spin-polarised, light settings): 7 s on 16 vCPUs (AMD EPYC).", "r²SCAN+rVV10 relaxation (7 atoms, 200 k-points, 6 steps): 7 s on 16 vCPUs (AMD EPYC).", "r²SCAN+rVV10 single point with band energies (7 atoms, 200 k-points, bands at 112 k-points): 7 s on 16 vCPUs (AMD EPYC).", "r²SCAN+rVV10 single point with density of states (7 atoms, 5×5×5 k-mesh, 10×10×10 k-mesh for the density of states): 24 s on 4 vCPUs (Intel Xeon).", "r²SCAN+rVV10+SOC single point with density of states (7 atoms, 5×5×5 k-mesh, 10×10×10 k-mesh for the density of states): 43 s on 16 vCPUs (Intel Xeon).", "Together these used 29 vCPU-minutes."]}}